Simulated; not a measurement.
{"film": "amorphous InGaZnO₄ of low density (5.53 g/cm³)", "defect": "a doubly ionised oxygen vacancy", "series": "Oxygen vacancies in whole cells of amorphous In–Ga–Zn oxides, from film to film", "method": "Plane-wave PAW DFT in our DFT code, at the one k-point (¼, ¼, ¼) and at the film's own fixed lattice. r²SCAN found the structures, with the middle of a smooth cutoff at 330 eV in the searches and then at 540 eV. HSE06, DD-PBE0 and HISS are single points at those structures, at 510 eV. DD-PBE0 has 1/ε∞ = 0.292 of exact exchange, by the film's calculated ε∞, and HISS is a double range-separated hybrid. An even number of electrons was relaxed without spin, and then tested for a lower magnetic state in r²SCAN, but not in the hybrids. \"HSE06, relaxed\" has each structure converged again in HSE06. The search alone was at the k-point (½, ½, ½). A site is named by the metals about its O in the perfect film. A vacancy's site is the O's place that is left over when all O are matched to those by the least movement. The vacancy was relaxed at every O, and again with each near O halfway into it. Further starts came from a learned potential, which relaxed nine hard shakes at every O, and annealed the 16 lowest sites for 16 ps at up to 900 K. The neutral vacancy was relaxed at every O and about the lowest ionised forms, with metals drawn together, but had no anneal of its own, which may raise the level. A neutral form counts only if it keeps its electrons, though one that gives them to the conduction band may lie lower. A minimum or a hop wasn't kept if its atoms that move over 0.5 Å (16 or more, for a neutral form) form a chain across the cell, and so join their own images. A glass can relax for good when it's disturbed. So at low or limiting minima the defect was undone and the film relaxed, and any gain of over 0.05 eV was added back there, and at each minimum that is nearer to that film than to the first. That test can miss a gain, so a low site may still owe some of its depth to one. It can also find a gain that a form hadn't taken, which puts that form too high. A vacancy's O was put back in its own place and in other holes, 24 of them for the lowest sites. A minimum's chain across the cell was counted from the first film. But once the search had ended, up to two refused minima of charge +2 were tested further, if they lay over 0.05 eV under the lowest and had no chain as counted from a film that had relaxed for good. Each was kept if it stayed that low after more tests for a gain, and also after allowing for its change against plain vacancies in a cell four times as large. A gain that those tests found was also added back at any kept minimum that is nearer to its film than to every earlier one. The table's energies are r²SCAN single points at 540 eV on the search's structures. An O's lowest minimum may also be one that the search for hops came upon, and the low sites were searched hardest. The cell's lowest were relaxed again at 540 eV. A linear fit of ours, of the hybrids' energies to interatomic distances, then picked any further minima of charge +2 that a hybrid might put under the lowest, and up to three of those were converged too. One was passed over if it lay in another relaxed film, or if its own or a neighbour's undoing showed a gain in r²SCAN, or by that fit one of over half its depth in a hybrid. No value is the fit's. A formation energy has the Fermi level at the same method's conduction edge, with the atoms at rest, counts O from ½O₂ and H from ½H₂, and has Kumagai and Oba's correction for a charge's images, as the mean over the cell's converged structures at that charge. The level is the Fermi level at which the lowest forms that were found at the two charges tie, wherever they lie in the cell. It's counted from that edge, so one in the gap is negative. Lengths, charges and harmonic wavenumbers are r²SCAN's. In, Ga and Zn count as bonded to O within 2.65, 2.35 and 2.5 Å, and to H within 2.45, 2.2 and 2.25. A bond to O is broken or made if it passes that by 0.15 Å on both sides.", "film's_making": "The film is modelled by 8 cubic, periodic and stoichiometric cells of 168 atoms, with no surface and no hydrogen of their own. A learned potential cooled each from a melt, at 10 K/ps from 1,900 to 700 K, in a swollen box that it then released, which left it less dense, with wider voids. r²SCAN relaxed the cells to zero pressure, though a cube keeps a shear stress of about 1 GPa, and aged them: it put a vacancy (neutral, and +2) or a proton at each O, or a hydride beside each metal atom, relaxed, undid that and relaxed again, and kept any form that was over 0.04 eV lower with no O–O or metal–metal bond. A wider search can still find lower ones. A sputtered or ALD film isn't made so, and its structure may differ.", "known_errors": "In six cells of different compositions, r²SCAN's search for the ionised vacancy went on with more starts at every O, about 65% more hops and a longer anneal at 1,000 K, which lowered the lowest site in two, by 0.05 and 0.15 eV (2 and 10% of the long-range barrier). None of those cells was of lowered density. A minimum that is nearer to several relaxed films than to the first takes the greatest of their gains, which may be too much. At the search's own sites every method takes r²SCAN's gain, which the lowest has in about a third of the cells. Some of a site's depth in a hybrid may be a gain of the film's that r²SCAN lacks. The remaining tests were of defects at single sites in such films. Forms in five compositions were relaxed again in cells eight times as large, in r²SCAN at the lower cutoff and with no new search. Some bare vacancies then gave their electrons to the band, and fell by 0.4 to 1.5 eV (30% of r²SCAN's gap or more), so the small cell can hold forms that a film wouldn't. They were all three neutral ones whose filled level lay within 0.3 eV of the conduction edge, three of 13 from there to 0.7, and seven of nine at +1 within 0.6, but none of 13 deeper forms. With electrons kept at the defect, 39 levels moved by 0.05 eV (root mean square; 4% of that gap), and 81 formation energies by 0.06, but 20 others, in which more than five atoms move over 0.5 Å, by 0.18 (15%). At the same structures, 16 r²SCAN levels differed in VASP by 0.04 eV, and 40 formation energies by 0.07 (root mean squares; 3 and 5% of the gap). From each method's conduction edge, 29 levels lay on average 0.57 eV higher in r²SCAN than in the RPA with G₀W₀'s edge, and 0.40 higher in HSE06 (19 and 14% of G₀W₀'s gap). DD-PBE0's and HISS's differed from the RPA's by 2 and 5% of it (root mean squares), though their gaps are 17% wider.", "lab_check": "We found no measured thermodynamic level or formation energy of this defect in an amorphous film, so those and their trends with composition are unchecked. In crystalline ZnO, each method makes the vacancy deep, with no stable +1 charge, as is observed. Its filled level's depth there was 32% (1.0 eV) less than its absorption peak's energy in HSE06, which misses our bar of 0.8 eV, and 9 to 11% less in DD-PBE0 and HISS. With no bar set, 53 neutral vacancies' filled levels in amorphous InGaZnO₄ were compared with the mean optical depths of states in two sorts of transistor, which were put down to vacancies only by comparison with DFT. On average HSE06's were 17 and 31% too shallow, DD-PBE0's 36 and 13% too deep, and HISS's within 15%. HSE06's gap of amorphous InGaZnO₄ is 21% under measured ones, and DD-PBE0's and HISS's are 8 to 9% over.", "cell": {"name": "cell 6", "atoms": "In24 Ga24 Zn24 O96", "side_Å": 13.27, "film's_density_g/cm³": 5.53, "defects_per_cm³": "4e+20"}, "table_in_r²SCAN": {"columns": "the O that was taken out and its metals; after a plain relaxation, the O whose place is vacant, the furthest move of an atom in Å and the energy; and the energy of the lowest minimum that was found with the first O's place vacant. Energies are in eV, over the table's lowest.", "rows": ["72 Ga2Zn2 72 1.0 0.79 0.41", "73 InGaZn2 73 0.8 2.78 2.78", "74 InGa2 74 1.1 2.83 2.83", "75 In2GaZn 75 0.4 2.24 2.24", "76 In3Zn 76 0.4 1.63 1.63", "77 InGa2 77 1.5 1.93 1.93", "78 In2Ga2 78 0.6 2.19 2.03", "79 In2GaZn 79 1.0 1.85 1.49", "80 GaZn2 72 2.1 0.79 1.85", "81 InGa2 102 2.4 0.63 1.61", "82 GaZn2 82 0.7 1.25 1.22", "83 In2Zn2 83 0.9 2.90 2.90", "84 InGaZn 84 0.7 2.53 2.18", "85 In3Zn 85 1.4 1.18 0.94", "86 InGa2 86 1.3 1.66 1.30", "87 In2Ga 87 1.0 1.71 1.71", "88 InGa2 88 0.9 2.84 2.63", "89 InGa 89 0.9 0.64 0.50", "90 InGa2 90 1.1 1.01 0.58", "91 InGa2 91 0.6 2.48 2.48", "92 In4 92 0.8 2.11 2.11", "93 Ga3 93 1.1 2.82 2.82", "94 InGaZn2 94 1.4 0.44 0.31", "95 In2Ga 95 1.4 2.69 2.54", "96 InGa2 96 0.9 3.30 3.30", "97 InGaZn 97 0.8 1.31 1.31", "98 In2Ga 155 1.8 0.53 0.57", "99 Ga2Zn 99 1.5 3.43 2.78", "100 InGa2 100 1.0 3.18 3.18", "101 In3Zn 156 2.7 0.14 0.64", "102 InZn2 102 0.7 0.63 0.07", "103 In2GaZn 103 0.4 0.90 0.81", "104 In3Zn 104 0.5 1.44 1.44", "105 InGaZn2 105 1.0 2.16 2.16", "106 In2Ga 106 1.8 1.45 1.45", "107 In2Zn 107 1.7 0.86 0.86", "108 InGaZn 108 1.1 2.28 2.12", "109 InGaZn2 109 0.8 2.90 2.52", "110 In2Zn2 110 0.9 1.54 1.50", "111 InGaZn 111 0.7 1.42 1.40", "112 InGaZn2 112 1.4 2.55 2.55", "113 In2Zn2 113 1.3 2.45 2.41", "114 In2Ga 114 0.9 2.13 2.13", "115 InGa2 115 1.0 1.98 1.98", "116 In2Ga 116 0.6 2.92 2.92", "117 In2Zn 156 2.4 0.67 none", "118 In2Zn2 118 1.1 1.69 1.39", "119 Ga2Zn 119 1.1 2.06 2.06", "120 Zn4 120 0.9 2.01 2.01", "121 InGaZn 121 1.4 1.79 1.79", "122 In2Zn2 122 0.6 1.72 1.72", "123 InGa2 123 0.9 1.81 0.21", "124 In2Zn2 124 0.8 1.65 1.44", "125 GaZn2 89 2.1 1.16 none", "126 InGa2Zn 155 2.5 1.00 2.67", "127 InGaZn2 127 1.2 1.92 1.66", "128 InGaZn 128 1.7 1.77 1.77", "129 In2Zn 129 1.3 2.08 2.08", "130 InGaZn 130 1.5 2.06 2.06", "131 In2Zn 131 0.7 1.03 0.47", "132 GaZn3 132 0.6 1.74 1.08", "133 InGaZn2 133 1.2 0.87 0.87", "134 InGaZn 134 1.2 2.59 2.59", "135 In2Ga 135 1.1 1.33 1.22", "136 InGaZn2 136 0.5 2.33 2.31", "137 Ga2Zn 137 1.0 1.02 0.58", "138 In2Zn 138 1.0 2.54 2.19", "139 In2GaZn 139 1.3 2.19 2.19", "140 GaZn2 140 1.1 1.98 1.48", "141 InZn3 104 2.9 1.44 2.02", "142 In2Ga 142 1.6 1.40 0.51", "143 InGaZn 143 1.0 2.24 1.87", "144 In2Ga 144 0.7 1.96 1.66", "145 In4 145 0.5 2.62 2.52", "146 InGaZn2 146 1.4 1.49 1.05", "147 In2GaZn 147 0.7 1.82 1.82", "148 Ga2Zn 90 1.5 0.64 1.84", "149 Ga3 149 0.9 3.53 3.53", "150 In2GaZn 150 1.1 0.84 0.50", "151 GaZn2 151 0.9 1.69 1.69", "152 InGa2 152 1.0 1.32 1.32", "153 In3Zn 153 1.2 1.41 0.92", "154 In2Ga 154 1.0 1.74 1.20", "155 InGa2Zn 155 0.8 1.00 0.52", "156 In3Zn 156 1.3 0.54 0.00", "157 Ga2Zn 86 1.8 1.38 1.87", "158 GaZn2 158 1.0 2.81 2.81", "159 In2Zn 159 0.7 2.36 2.36", "160 In2Ga 160 0.6 2.91 2.89", "161 Ga2Zn 161 0.7 1.93 1.76", "162 InGaZn2 162 1.0 2.50 2.50", "163 InGa2 102 1.9 1.69 1.90", "164 InGaZn2 164 0.9 2.26 2.26", "165 GaZn2 165 1.2 2.51 1.12", "166 In2Zn2 166 1.0 1.46 1.45", "167 InGaZn 167 1.1 1.60 1.60"], "after_a_plain_relaxation": {"mean_eV": 1.81, "standard_deviation_eV": 0.75, "mean_by_metals_eV": {"In3Zn": "1.06 at 6 sites", "In2Zn": "1.59 at 6 sites", "In2GaZn": "1.64 at 6 sites", "GaZn2": "1.74 at 7 sites", "Ga2Zn": "1.74 at 6 sites", "In2Ga": "1.89 at 11 sites", "In2Zn2": "1.91 at 7 sites", "InGaZn": "1.96 at 10 sites", "InGaZn2": "2.02 at 11 sites", "InGa2": "2.05 at 13 sites"}}}, "cell's_gap_eV": {"r²SCAN": 1.4, "HSE06": 2.57, "DD-PBE0": 3.68, "HISS": 3.44, "HSE06, relaxed": 2.65}, "lowest_at_charge_+2": [{"site": "O 156 (In3Zn)", "its_metals_in_the_perfect_film_(and_how_many_O_each_has)": "Zn at 1.98 Å (4 O), In at 2.15 Å (6 O), In at 2.40 Å (6 O), In at 2.40 Å (5 O)", "film's_change": {"furthest_move": "Zn by 1.71 Å", "move_over_0.5_Å": "2 Zn, 5 O, 1 In and 1 Ga", "bonds_broken": "3 In–O, 1 Ga–O and 2 Zn–O", "bonds_made": "1 In–O, 1 Ga–O and 3 Zn–O"}, "atoms_within_3.5_Å_xyz": "O -1.06 1.12 -0.73; In 0.97 1.65 -1.10; In -0.64 -1.64 1.66; O -0.53 -2.55 -0.17; O 1.45 2.08 0.84; In -2.52 1.04 0.77; O -2.62 -0.97 1.27; O 0.34 -0.52 3.02; O 1.83 -2.28 1.08; In 1.64 1.06 2.62; O 2.92 0.86 -1.54; Zn 2.64 -2.21 -0.63", "formation_energy_eV": {"r²SCAN": 2.22, "HSE06": 2.43, "DD-PBE0": 3.41, "HISS": 3.33, "HSE06, relaxed": 2.5}, "notes": ["Here or in a minimum beside it the film itself has relaxed for good, for which 0.06 eV, from the search, was added to every method's energy."]}, {"site": "O 156 (In3Zn)", "its_metals_in_the_perfect_film_(and_how_many_O_each_has)": "Zn at 1.98 Å (4 O), In at 2.15 Å (6 O), In at 2.40 Å (6 O), In at 2.40 Å (5 O)", "film's_change": {"furthest_move": "In by 1.84 Å", "move_over_0.5_Å": "2 In, 2 Zn, 9 O and 2 Ga", "bonds_broken": "6 In–O, 2 Ga–O and 2 Zn–O", "bonds_made": "3 In–O, 1 Ga–O and 3 Zn–O"}, "atoms_within_3.5_Å_xyz": "O -1.11 1.19 -0.83; In 0.92 1.71 -1.12; In -0.65 -1.59 1.63; O -0.56 -2.51 -0.20; O 1.40 2.13 0.85; In -2.51 1.05 0.73; O 1.79 -2.24 1.07; O -2.62 -0.94 1.28; O 0.31 -0.48 3.03; In 1.57 1.12 2.63; O 2.85 0.86 -1.54; Zn 2.59 -2.18 -0.65", "formation_energy_eV": {"r²SCAN": 2.23, "HSE06": 2.4, "DD-PBE0": 3.4, "HISS": 3.35, "HSE06, relaxed": 2.46}, "notes": ["Here or in a minimum beside it the film itself has relaxed for good, for which 0.06 eV, from the search, was added to every method's energy."]}, {"site": "O 156 (In3Zn)", "its_metals_in_the_perfect_film_(and_how_many_O_each_has)": "Zn at 1.98 Å (4 O), In at 2.15 Å (6 O), In at 2.40 Å (6 O), In at 2.40 Å (5 O)", "film's_change": {"furthest_move": "Zn by 1.57 Å", "move_over_0.5_Å": "2 Zn, 6 O, 1 In and 1 Ga", "bonds_broken": "4 In–O, 1 Ga–O and 3 Zn–O", "bonds_made": "1 In–O, 1 Ga–O and 3 Zn–O"}, "atoms_within_3.5_Å_xyz": "O -1.10 1.10 -0.73; In 0.92 1.59 -1.07; In -0.74 -1.67 1.65; O 1.45 2.01 0.87; O -0.53 -2.57 -0.17; In -2.53 1.04 0.80; O 0.32 -0.60 2.98; O 1.95 -2.20 0.86; O -2.68 -0.98 1.24; Zn 2.65 -1.43 -0.76; O 2.73 0.56 -1.58; In 1.60 1.01 2.65", "formation_energy_eV": {"r²SCAN": 2.24, "HSE06": 2.46, "DD-PBE0": 3.44, "HISS": 3.32, "HSE06, relaxed": 2.52}}, {"site": "O 156 (In3Zn)", "its_metals_in_the_perfect_film_(and_how_many_O_each_has)": "Zn at 1.98 Å (4 O), In at 2.15 Å (6 O), In at 2.40 Å (6 O), In at 2.40 Å (5 O)", "film's_change": {"furthest_move": "Zn by 1.62 Å", "move_over_0.5_Å": "1 Zn and 1 O", "bonds_broken": "1 Zn–O", "bonds_made": "2 Zn–O"}, "atoms_within_3.5_Å_xyz": "O -0.98 1.15 -0.80; In 0.97 1.75 -1.21; In -0.54 -1.74 1.64; O 1.64 1.96 0.81; In -2.42 0.95 0.68; O -0.57 -2.69 -0.20; In 0.46 1.47 2.45; O -2.45 -0.94 1.42; O 1.68 -2.20 1.13; O 0.32 -0.48 3.00; O -1.40 2.31 1.88; O 2.87 0.89 -1.60; Zn 2.53 -2.21 -0.59", "formation_energy_eV": {"r²SCAN": 2.36, "HSE06": 2.47, "DD-PBE0": 3.4, "HISS": 3.23, "HSE06, relaxed": 2.55}, "notes": ["Here or in a minimum beside it the film itself has relaxed for good, for which 0.06 eV, from the search, was added to every method's energy."]}], "lowest_at_charge_0,_from_214_starts": [{"site": "O 89 (InGa)", "trapped_electrons": {"of_the_highest_filled_level": "In with 4 O has 19% (and gains 0.59 e), Ga with 3 O has 18% (and gains 0.55 e)", "closest_of_those_metals": "In–Ga at 2.62 Å, against 3.28 in the perfect film"}, "film's_change": {"furthest_move": "O by 0.48 Å"}, "atoms_within_3.5_Å_xyz": "Ga 0.87 0.48 1.26; In 1.11 -0.61 -1.11; O -0.66 1.49 1.80; O -0.04 0.22 -2.75; O 0.29 -0.73 2.67; O -0.08 -2.35 -1.63; O 2.02 1.95 1.04; Zn -1.40 1.50 -2.25; Ga -1.80 -1.81 -1.72; Ga -1.41 0.12 2.80; O -2.72 -0.14 -1.65; O 2.60 0.87 -1.74; O -1.72 2.87 -0.83; O -2.92 -0.35 1.86; Zn -0.94 3.18 1.10", "formation_energy_eV": {"r²SCAN": 2.45, "HSE06": 2.22, "DD-PBE0": 2.27, "HISS": 2.5, "HSE06, relaxed": 2.22}}, {"site": "O 155 (InGa2Zn)", "trapped_electrons": {"of_the_highest_filled_level": "In with 4 O has 23% (and gains 0.68 e), In with 4 O has 16% (and gains 0.43 e)", "closest_of_those_metals": "In–In at 2.84 Å, against 3.60 in the perfect film"}, "film's_change": {"furthest_move": "O by 1.63 Å", "move_over_0.5_Å": "10 O, 2 Zn, 2 In and 1 Ga", "bonds_broken": "7 In–O, 1 Ga–O and 1 Zn–O", "bonds_made": "2 In–O, 2 Ga–O and 2 Zn–O"}, "atoms_within_3.5_Å_xyz": "O -0.43 0.63 1.45; Ga -1.91 -0.03 0.58; Ga 1.43 0.91 1.21; O -1.48 -1.82 0.39; O 2.06 1.19 -0.53; In 1.22 0.09 -2.36; O -2.45 1.06 -0.80; Zn -0.64 -2.50 -1.20; O -0.17 -1.39 -2.62; O 0.23 1.99 -2.23; O 2.12 -0.46 2.17; Ga -1.61 1.98 -2.13", "formation_energy_eV": {"r²SCAN": 2.47, "HSE06": 2.25, "DD-PBE0": 2.37, "HISS": 2.66, "HSE06, relaxed": 2.25}}], "level_(+2/0)_from_the_conduction_edge_eV": {"r²SCAN": 0.12, "HSE06": -0.09, "DD-PBE0": -0.56, "HISS": -0.37, "HSE06, relaxed": -0.12}, "methods_agree_on_its_sign": false, "notes": ["The defect was undone at 44 minima of charge +2, and gains of up to 0.06 eV were added back at 91 of all 482."], "run_times": ["rough r²SCAN relaxations of a search, in our DFT code, 117 runs (167 atoms): 187 to 2,170 s each on 4 vCPUs (AMD EPYC, Intel Xeon).", "relaxations with a learned potential, and not DFT, 2 runs (167 atoms): 76 to 77 s each on one shared H100.", "anneals by molecular dynamics, and relaxations with a learned potential, and not DFT, 2 runs (167 atoms): 273 to 407 s each on one shared H100.", "r²SCAN single points at the search's sites, with the search for lower states, in our DFT code, 7 runs (167 atoms): 229 to 6,590 s each on 8 vCPUs (AMD EPYC, Intel Xeon).", "r²SCAN relaxation and single point, in our DFT code, 10 runs (167 to 168 atoms): 192 to 555 s each on 8 vCPUs (AMD EPYC, Intel Xeon).", "single points in HSE06, DD-PBE0, HISS, with the search for lower states, in our DFT code, 9 runs (167 atoms): 41 to 115 s each on one H100.", "HSE06 relaxation and single point, in our DFT code, 3 runs (167 atoms): 30 to 35 s each on one H100.", "single points in HSE06, DD-PBE0, HISS, with the search for lower states, in our DFT code (168 atoms): 51 s on one H200.", "HSE06 relaxation and single point, in our DFT code (168 atoms): 20 s on one H200.", "rough r²SCAN relaxations of a search, in our DFT code (168 atoms): 55 s on 8 vCPUs (AMD EPYC).", "single points in r²SCAN, HSE06, DD-PBE0, HISS, with the search for lower states, in our DFT code (168 atoms): 166 s on one H200.", "single points in HSE06, with the search for lower states, in our DFT code (168 atoms): 36 s on one H200.", "single points in HSE06, DD-PBE0, HISS, with the search for lower states, in our DFT code, 8 runs (167 atoms): 680 to 1,089 s each on 16 vCPUs (AMD EPYC, Intel Xeon).", "HSE06 relaxation and single point, in our DFT code, 6 runs (167 atoms): 474 to 816 s each on 16 vCPUs (AMD EPYC, Intel Xeon).", "the whole cell's rough r²SCAN force constants, by finite differences, in our DFT code, 12 runs (167 atoms): 6,499 to 27,480 s each on 4 vCPUs (AMD EPYC, Intel Xeon).", "the whole cell's rough r²SCAN force constants, by finite differences, in our DFT code, 3 runs (167 atoms): 137 to 149 s each on one H100.", "r²SCAN saddle search and single point, in our DFT code, 8 runs (167 atoms): 202 to 859 s each on 8 vCPUs (AMD EPYC, Intel Xeon).", "HSE06 saddle search and single point, in our DFT code, 5 runs (167 atoms): 34 to 41 s each on one H100.", "HSE06 saddle search and single point, in our DFT code, 3 runs (167 atoms): 738 to 1,399 s each on 16 vCPUs (AMD EPYC, Intel Xeon).", "the molecule O₂ in each method, in our DFT code (2 atoms): 229 s on 8 vCPUs (AMD EPYC)."]}